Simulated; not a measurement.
{"formula": "C8H15NO2", "space_group": "P-1", "property": "effective masses", "method": {"name": "r²SCAN+rVV10 without spin–orbit coupling or phonons, as the bare bands' conductivity masses, averaged over each edge's carriers at 300 K", "program": "The DFT code and BoltzTraP2 26.3.1"}, "notes": ["A carrier's mass is the harmonic mean over directions.", "The distance to the next band is the least at one k-point, among the states within 0.1 eV of the edge.", "A density-of-states mass gives the effective density of states at 300 K, and can lie under the conductivity mass where a band isn't parabolic.", "Values are capped at 50 mₑ. A heavier mass is only rough, and the interpolation's noise can make it far too light.", "Coordinates of k are in the reciprocal axes of the conventional cell.", "The remaining notes are on the crystal's structure and ground state.", "In a crystal of molecules, the gap in r²SCAN+rVV10 was typically 35 to 45% narrower than by G₀W₀ in our tests."], "structure": {"cell": {"a": 5.037, "b": 6.209, "c": 13.033, "alpha": 99.02, "beta": 97.12, "gamma": 107.38}, "sites": [["C", "2i", 0.0802, 0.2591, 0.4243], ["C", "2i", 0.1358, 0.7399, 0.8124], ["C", "2i", 0.1731, 0.3378, 0.2431], ["C", "2i", 0.1945, 0.1516, 0.8885], ["C", "2i", 0.2103, 0.4363, 0.3606], ["C", "2i", 0.2389, 0.8604, 0.6096], ["C", "2i", 0.3277, 0.0549, 0.7076], ["C", "2i", 0.3085, 0.9924, 0.817], ["H", "2i", 0.0069, 0.7519, 0.9604], ["H", "2i", 0.0824, 0.5114, 0.9108], ["H", "2i", 0.1258, 0.3445, 0.5076], ["H", "2i", 0.1168, 0.5753, 0.3697], ["H", "2i", 0.2004, 0.1676, 0.6965], ["H", "2i", 0.1848, 0.127, 0.4192], ["H", "2i", 0.242, 0.6304, 0.7723], ["H", "2i", 0.2547, 0.1927, 0.2307], ["H", "2i", 0.2968, 0.4708, 0.2058], ["H", "2i", 0.3188, 0.9374, 0.5448], ["H", "2i", 0.344, 0.7319, 0.6191], ["H", "2i", 0.3516, 0.7584, 0.9642], ["H", "2i", 0.4359, 0.5184, 0.3933], ["H", "2i", 0.5481, 0.1568, 0.711], ["H", "2i", 0.522, 0.016, 0.8575], ["O", "2i", 0.0136, 0.2305, 0.8482], ["O", "2i", 0.2853, 0.1893, 0.9872], ["N", "2i", 0.1462, 0.6909, 0.9212]], "relaxed_in": "r²SCAN+rVV10", "starting_structure": "a measured one from the Crystallography Open Database"}, "values": {"electron_mass_mₑ": 5.2, "electron_masses_by_direction_mₑ": {"at 11° from [1−10]": 2.5, "at 23° from [110]": 8.7, "at 3° from the normal to the ab plane": 16}, "electron_density_of_states_mass_mₑ": 7.2, "effective_density_of_conduction_states_at_300_K_per_cm3": 4.8e+20, "conduction_bottom_at": "near k = (0.37, −0.15, 0.09)", "distance_to_the_next_conduction_band_eV": 0.12, "hole_mass_mₑ": 18, "hole_masses_by_direction_mₑ": {"at 6° from [1−10]": 7.2, "at 18° from [110]": 37, "normal to the ab plane": "over 50"}, "hole_density_of_states_mass_mₑ": 16, "effective_density_of_valence_states_at_300_K_per_cm3": 1.6e+21, "valence_top_at": "Γ", "distance_to_the_next_valence_band_eV": 0.0}, "ground_state": {"method": "r²SCAN+rVV10", "program": "dft", "energy_above_hull_meV_per_atom": 76, "magnetic_order": "none"}, "notes_on_the_results": {"notes": ["Holes, whose edge lies at Γ: 7.16 mₑ at 6° from [1−10], 36.9 at 18° from [110] and 500 normal to the ab plane, with a harmonic mean of 17.8. Their density-of-states mass, with all bands and valleys, is 15.8 mₑ. At the edge's own wavevector, the next band lies 0.10 eV lower. Among the states within 0.1 eV of the edge, that vertical distance falls to zero.", "The remaining notes are on the crystal's structure and ground state.", "Its volume ends 7% smaller than in the measured structure from which it began. The calculation leaves out thermal and zero-point expansion."], "on_the_method": {"known_error": "We have no test on crystals of molecules or on bands as narrow as its electrons' and holes', whose masses depend strongly on the functional, and whose real carriers often hop as small polarons."}}, "run_times": {"this_property": ["r²SCAN+rVV10 single point with band energies, 6 runs (52 atoms, 30 k-points): from 8 s (bands at 40 k-points) to 50 s (bands at 320 k-points) on 16 vCPUs (Intel Xeon), summing to 2.5 min.", "BoltzTraP2, band interpolation and Boltzmann transport (52 atoms, 7 bands, 366 irreducible k-points): 5 s on 4 vCPUs (AMD EPYC).", "Together these used 41 vCPU-minutes."]}}